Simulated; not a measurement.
{"formula": "KBSe4", "space_group": "C2/c", "property": "Bader charges", "method": {"name": "r²SCAN+rVV10, with Bader's analysis of the density", "program": "our DFT code", "known_error": "In our tests on over 100 crystals, our DFT code's and VASP's mean charges of an element differed by 0.01 e in the median, and by about 0.3 e at most, in perchlorates, where our DFT code's match a calculation with all the electrons."}, "notes": ["Sites are numbered by element in the order of the structure's list, and are given only where an element's atoms differ by 0.05 e or more.", "A Bader charge is not an oxidation state: in a salt it's usually smaller, and in an alloy it also counts how the atoms share the space.", "Our own script averages the atoms' charges, and gives any maximum of the density on a bond between two like atoms of a non-metal or metalloid to those atoms.", "The remaining notes are on the crystal's structure and ground state.", "The gap in r²SCAN+rVV10 is typically 20 to 30% too narrow, by our tests."], "values": {"mean_charges_e": {"K": 0.83, "B": 0.88, "Se": -0.43}, "charges_of_unlike_sites_e": {"Se1": -0.45, "Se2": -0.4}, "mean_basin_volumes_Å3": {"K": 22.6, "B": 6.3, "Se": 33.1}}, "structure": {"cell": {"a": 7.373, "b": 14.198, "c": 7.406, "beta": 121.86}, "sites": [["K", "4e", 0, 0.1513, 0.25], ["B", "4e", 0, 0.4632, 0.25], ["Se", "8f", 0.1239, 0.3664, 0.1371], ["Se", "8f", 0.257, 0.4615, 0.9692]], "relaxed_in": "r²SCAN+rVV10", "starting_structure": "a calculated one from the Alexandria database"}, "ground_state": {"method": "r²SCAN+rVV10", "program": "our DFT code", "energy_above_hull_meV_per_atom": 48, "magnetic_order": "none"}, "run_times": {"this_property": ["Our DFT code, r²SCAN+rVV10 single point with Bader charges (12 atoms, 120 k-points): 26 s on 16 vCPUs (Intel Xeon)."]}}